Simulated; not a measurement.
{"formula": "Cs2HgCl4", "space_group": "Pnma", "property": "the elastic constants, and the bulk, shear and Young's moduli, in a hybrid", "method": {"name": "small strains in a hybrid, starting from the crystal as relaxed in B3LYP", "program": "dft", "run_in": "B3LYP", "in_general": "The crystal is strained slightly along each independent direction, in the hybrid that relaxed it and its own magnetic order. Each cell's atoms are relaxed on a coarse k-mesh, and r²SCAN's change of stress on a fine one corrects for that, except in a magnetic or correlated insulator, or where a strain nearly closes r²SCAN's gap. The moduli are Hill's means at 0 K. The DFT code relaxes the crystal and each strained cell's atoms, and gives the stresses. Our own scripts combine them and fit the constants."}, "values": {"bulk_modulus_in_GPa": null, "shear_modulus_in_GPa": null, "Young's_modulus_in_GPa": null}, "structure": {"cell": {"a": 10.103, "b": 7.967, "c": 14.409}, "sites": [["Cs", "4c", 0.015, 0.25, 0.1857], ["Cs", "4c", 0.3803, 0.25, 0.938], ["Hg", "4c", 0.2875, 0.25, 0.5744], ["Cl", "4c", 0.0335, 0.25, 0.9275], ["Cl", "4c", 0.1839, 0.25, 0.4097], ["Cl", "8d", 0.178, 0.5062, 0.6472]], "relaxed_in": "B3LYP", "starting_structure": "a calculated one from the Materials Project"}, "notes_on_the_results": {"notes": ["There are no elastic constants in B3LYP. The strained cells are first relaxed in r²SCAN, from the hybrid's structure. There a strain of about 1% moves atoms by up to 0.30 Å, too far for the stresses to be taken as linear in it. So in that functional, and at that lattice, the crystal is very soft along that motion, or unstable."]}, "run_times": {"this_calculation": ["r²SCAN relaxation in a fixed cell for the elastic constants, 7 runs (28 atoms, 16 k-points): from 23 s (5 steps) to 62 s (7 steps) on 16 vCPUs, summing to 4.3 min."]}}